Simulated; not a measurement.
{"formula": "FeInGaF6", "space_group": "C2", "property": "magnetic ground state among collinear orders", "method": {"name": "r²SCAN+U (U = 2.5 eV on Fe)", "program": "dft", "known_error": "On oxides and halides with a U in our tests, it told rightly whether a magnet has a net moment or is an antiferromagnet in 158 of 184, missed measured ordered moments by 0.3 μB on average, and gave an order to 10 of 11 that really have none. Its competing phases and elements may have used one too. Put on one zero, their energies agreed within 0.13 meV per atom in nine of ten, but about one magnetic run in fifty ended in another state."}, "notes": ["The moments are spins alone, and a site's is that within a sphere whose radius is about 0.4 of its atom's shortest bond.", "The crystal's structure is within 0.1 Å of space group P312.", "In our tests on five chlorides and bromides, the gap in r²SCAN with a U was up to 1.5 eV too narrow. We have tested no fluoride, whose gap may be several eV too narrow.", "With a U, an order of the d orbitals can distort a crystal far more than it really does."], "caution": "Some of these results are doubtful; see the notes after them.", "values": {"magnetic_order": "ferromagnetic", "kind_of_order_is_decided_in_this_method": false, "net_moment_μB_per_formula_unit": 4.0, "magnetisation_T": 0.32, "site_moments_μB": {"Fe": 3.5}, "list_of_orders": [{"order": "spins opposed in none of the Fe–Fe pairs at 5.36 Å, all at 5.37 Å and all at 5.87 Å", "energy_meV_per_magnetic_atom": -0.1}, {"order": "spins opposed in all of the Fe–Fe pairs at 5.36 Å, half at 5.37 Å and all at 5.87 Å", "energy_meV_per_magnetic_atom": -0.1}, {"order": "spins opposed in none of the Fe–Fe pairs at 5.36 Å, none at 5.37 Å and all at 5.87 Å", "energy_meV_per_magnetic_atom": 0.0}, {"order": "spins opposed in none of the Fe–Fe pairs at 5.36 Å, all at 5.37 Å and none at 5.87 Å", "energy_meV_per_magnetic_atom": 0.0}, {"order": "parallel spins", "energy_meV_per_magnetic_atom": 0}]}, "structure": {"cell": {"a": 5.357, "b": 9.316, "c": 5.87, "beta": 90.08}, "sites": [["Fe", "2a", 0, 0, 0], ["In", "2b", 0, 0.6645, 0.5], ["Ga", "2a", 0, 0.3333, 0], ["F", "4c", 0.121, 0.1781, 0.8196], ["F", "4c", 0.1656, 0.47, 0.8154], ["F", "4c", 0.2027, 0.8473, 0.8228]], "relaxed_in": "r²SCAN+U (U = 2.5 eV on Fe)", "starting_structure": "a calculated one from the Alexandria database"}, "ground_state": {"method": "r²SCAN+U", "program": "dft", "energy_above_hull_meV_per_atom": 37}, "notes_on_the_results": {"notes": ["By their coarse meshes of k-points, the list's energies can be several meV off.", "The lowest orders that were compared lie within 1 meV per magnetic atom of each other, so in this method the crystal would order only below about 10 K, if at all, unless other pairs of spins couple more strongly.", "The crystal's relaxation began in space group P312 with 9 atoms in the primitive cell, and didn't keep that symmetry.", "The magnetic order is undecided, since the lowest states are too close to rank with confidence. One of them has opposed spins and no net moment, and the values are for another.", "No state is clearly lower than this one, of those found from seven collinear starts. The list's distances and energies, per Fe, are from rougher runs with fewer k-points, on the structure relaxed from parallel spins. With the full k-points, and relaxed only where that promised a gain, the best other state lies 0.1 meV per Fe lower. That is so slight that parallel spins are shown by convention. The gap depends on the order: in r²SCAN+U and on the same k-points, another state, with opposed spins and no net moment, has a gap that is 0.06 eV wider. The list leaves out further states, from 0.0 up.", "The electrons with a U may settle in several states, and this is the lowest that a search found in this cell. The orbitals with a U have less symmetry than the starting structure, and the atoms were free to follow."]}}